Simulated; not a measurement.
{"formula": "AcNbON2", "space_group": "P4mm", "property": "band gap", "method": {"name": "HSE06, without phonons or spin–orbit coupling, but for the values that name the coupling", "program": "dft", "known_error": "In our tests on 27 semiconductors to which it gave under 1 eV, HSE06 missed the measured gap by 0.2 eV on average."}, "notes": ["The change that spin–orbit coupling makes to the gap is from HSE06 made self-consistent with it."], "values": {"band_gap_eV": 0.69, "gap_type": "indirect", "valence_top_at": "A", "conduction_bottom_at": "Γ", "least_direct_gap_eV": 1.39, "least_direct_gap_at": "Γ", "band_gap_with_spin_orbit_eV": 0.69, "least_direct_gap_with_spin_orbit_eV": 1.32}, "structure": {"cell": {"a": 4.1, "c": 4.166}, "sites": [["Ac", "1a", 0, 0, 0], ["Nb", "1b", 0.5, 0.5, 0.4677], ["O", "1b", 0.5, 0.5, 0.9291], ["N", "2c", 0.5, 0, 0.4072]], "relaxed_in": "r²SCAN", "starting_structure": "a calculated one from the Alexandria database"}, "ground_state": {"method": "r²SCAN", "program": "dft", "energy_above_hull_meV_per_atom": 0, "band_gap_eV": 0.26, "band_gap_with_spin_orbit_eV": 0.26, "magnetic_order": "none"}, "run_times": {"this_property": ["HSE06 single point with band energies (5 atoms, 250 k-points, bands at 4 k-points): 15 s on 16 vCPUs (AMD EPYC).", "HSE06 single point, 2 runs (5 atoms): 3 s (54 k-points) and 9 s (250 k-points) on 16 vCPUs.", "HSE06+SOC single point (5 atoms, 54 k-points): 36 s on 16 vCPUs (AMD EPYC).", "Together these used 17 vCPU-minutes."]}}